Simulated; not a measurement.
{"formula": "Ba2In2Bi2P", "space_group": "C2/m", "property": "optical response and colour of a metal", "method": {"name": "r²SCAN+rVV10", "program": "dft", "known_error": "In our tests on 21 metals, its reflectance near 633 nm missed the measured one by 4 percentage points in the median, but by 19 to 28 in copper, TiN and AuAl₂, and in an earlier test by 38 in VN."}, "notes": ["The spectrum is that of independent particles, without local fields or spin–orbit coupling. The free electrons' damping isn't calculated, but taken as 0.1 eV. The transitions between bands are smeared by 0.1 eV, and their lifetimes, which would smooth peaks and dips, are left out.", "The lowest plasmon is taken as the first energy at which ε₁ rises through zero with an ε₂ under 2, or under 5 if that zero is sharp. The strongest peak of energy loss can lie far higher. Over 8 eV ε₁ often grazes zero, so the plasmon can be many eV wide, and another zero could have counted. Its energy hasn't been tested against measurement."], "values": {"unscreened_plasma_energy_of_free_electrons_eV": 4.55, "least_unscreened_plasma_energy_over_polarisations_eV": 1.03, "polarisation_of_plasmon_and_onset": "in the direction in which the crystal conducts best", "lowest_plasmon_eV": 10.48, "interband_onset_eV": null, "reflectance_percent": {"450 nm": 49, "550 nm": 46, "633 nm": 52, "650 nm": 53}, "permittivity_at_633_nm": {"ε1": 1.6, "ε2": 9.7}, "interband_ε2": {"0.5 eV": 34, "0.75 eV": 18, "1 eV": 13, "1.25 eV": 12, "1.5 eV": 11, "2 eV": 9.4, "3 eV": 12, "5 eV": 6.4}, "colour_CIELAB": {"L*": 75, "a*": 4, "b*": -1, "C*": 4}, "sunlight_absorbed_by_an_opaque_piece_percent": 43, "daylight_through_a_10_nm_film_percent": 35, "width_of_hyperbolic_range_eV": 1.3, "absorption_of_a_small_sphere_in_water_um2_per_um3": {"400 to 700 nm": 21, "700 to 1350 nm": 5.1}, "mean_interband_ε2_from_800_to_2500_nm": 16}, "structure": {"cell": {"a": 13.07, "b": 4.347, "c": 8.596, "beta": 110.59}, "sites": [["Ba", "4i", 0.4966, 0, 0.7342], ["In", "4i", 0.2117, 0, 0.0999], ["Bi", "4i", 0.2108, 0, 0.6163], ["P", "2a", 0, 0, 0]], "relaxed_in": "r²SCAN+rVV10", "starting_structure": "a calculated one from the Alexandria database"}, "ground_state": {"method": "r²SCAN+rVV10", "program": "dft", "energy_above_hull_meV_per_atom": 65, "magnetic_order": "none"}, "notes_on_the_results": {"notes": ["A reflectance is a flat surface's at normal incidence, and the colour is that of its mirror reflection in daylight. They and ε are means over polarisations. The film is free-standing, and the sunlight is AM1.5G. The sphere is far smaller than the wavelength, and a value for a range is a mean over photon energy.", "The crystal is so anisotropic that the film is calculated from the whole tensor of ε, and not from its mean. The film's value is the daylight that passes through flat grains which are much wider than the wavelength, averaged over all their orientations, for unpolarised light that falls face on. A single crystal 10 nm thick would pass 32 to 41%, depending on its orientation. A film whose grains are far smaller than its thickness would pass 35%, by Bruggeman's effective medium. We haven't tested either model of the grains against a measured film, and grains of a size between them can give a value outside both.", "The free electrons' plasma energy is 4.55 eV (5.7 along c, 5.3 along b and 1.0 perpendicular to the bc plane). The plasmon is given for light polarised in the direction in which the crystal conducts best. With the transitions between bands, the lowest plasmon lies at 10.48 eV, where that polarisation's ε₁ rises through zero and ε₂, with the free electrons' part, is 0.67.", "Up to 8 eV, the mean ε₂ of the transitions between bands has a local peak of 12 at 3.1 eV. For light polarised in the direction in which the crystal conducts best, the ε₂ of the transitions between bands is already over 1 at 0.3 eV, the lowest energy that is looked at, so no onset is given. A clear window, in which it stays under 1 just above the plasmon, is looked for only where the plasmon lies under 5 eV.", "At 633 nm, by axis, ε is −6.7 + 9.6i along b, −5.0 + 9.2i along c and 16 + 10i perpendicular to the bc plane. Depending on the polarisation, the reflectance runs from 41 to 60%, a contrast of 19 points.", "The absorption of a small sphere of it in water has no strong, clear peak between 0.5 and 5 eV, but rises to 73 μm² per μm³ by 5 eV. The sphere's plasmon needs ε₁ near −3.5 and a small ε₂.", "From 0.31 eV to 1.61 eV the crystal is hyperbolic: ε₁ is negative for one polarisation and positive for another, and in both larger in size than ε₂. The loss matters least at 0.84 eV, where ε is −45 + 21i along b and 16 + 2.0i perpendicular to the bc plane. Its lower end is set by the positive ε₁, and just beyond it ε is 6.1 + 6.1i perpendicular to the bc plane. Its upper end is set by the negative ε₁, and just beyond it ε is −10 + 10i along c."]}, "run_times": {"this_property": ["r²SCAN+rVV10 single point with independent-particle optics (7 atoms, 288 k-points, 114 bands, k·p interpolation between the k-points): 75 s on 16 vCPUs (Intel Xeon)."]}}